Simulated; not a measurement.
{"film": "Rh", "face": "Rh(100)", "precursor": "Rh(CH2CHCHCH2)Cp", "co_reactants": ["NH3"], "abbreviations": {"CpH": "cyclopentadiene, C5H6", "Cp": "cyclopentadienyl, C5H5"}, "about": "A calculated cycle of thermal atomic layer deposition (ALD), in growth on one face of the film itself, so it says nothing of nucleation on another material. Its values are calculated, and use a measurement only where they say so. The precursor and the process may never have been tried, and volatility wasn't calculated. * marks an adsorbed species, (g) a gas and (s) a solid. Formulas show which atoms are joined, and no multiple bonds.", "caveat": "In rev-vdW-DF2's tests of this slab with Cl, CO and an adatom, a finer k-mesh than the energies' moved an energy of adsorption by up to 0.01 eV (0.6%), a wider cell (where the site was the same) by 0.007 eV (0.4%), and more held layers by 0.02 eV (1.1%), where the percentages are of those energies' mean size.", "series": ["Thermal ALD on Rh(100) with NH3, in which the metal's precursor changes", "Thermal ALD on Rh(100) from Rh(CH2CHCHCH2)Cp, in which the co-reactant changes", "Thermal ALD from Rh(CH2CHCHCH2)Cp and NH3, in which the film or its face changes"], "conditions": "Rh(CH2CHCHCH2)Cp at 10 Pa for 2 s, then NH3 at 100 Pa for 10 s, each followed by 5 s in vacuum.", "method": {"slab": "The slab was cut from the crystal at rev-vdW-DF2's lattice (a = 3.811 Å), and is 7.6 Å thick, with its lowest 60% of atoms held. In rev-vdW-DF2 its surface energy is 14% above that of the lowest face that was tried, (111).", "dft": "Plane-wave PAW DFT in our DFT code. Each adsorbed fragment and each step was calculated alone on a slab about 11 to 14 Å wide. Learned potentials proposed poses and paths, and rev-vdW-DF2 gave the structures and the adsorbates' harmonic vibrations. r²SCAN+rVV10, optB88-vdW and RPBE are single points on those. optB88-vdW is close kin to rev-vdW-DF2, so their agreement shows little. RPBE has no dispersion, and can leave a molecule unbound on those structures, which acts as a false barrier to its landing, so its kinetics means little for bulky precursors.", "network": "The steps were listed by rule: the loss of each ligand, the scissions of small fragments, chosen transfers of H and of ligands, and the ways to volatile products. A step outside that list may be faster. A metal complex or silane that any of our cycles doses is taken only in the pose in which it lands, even where a step makes it on the face. Some have a form that is lower by 0.2 to about 2 eV, so such a step can be far too slow. A larger ligand breaks down only by the one or two routes that a rough search with the learned potential PET-MAD found easiest, and takes H in one order. That choice matters: for one Ru precursor, adding other cycles' carbon fragments cut the growth 7 to 600 times, and the precursor's own deposition thousands of times.", "rates": "Harmonic transition-state theory, on the adsorbates' own modes less a saddle's lowest, with those under 50 cm⁻¹ raised to that, and ideal gases with their full entropy. There's no tunnelling, and equivalent paths count once. Diffusion and a molecule's landing in its adsorbed state are assumed to have no barrier. An atom joins or leaves a solid, with no barrier, as a bare adatom. On a flat face a lone one usually lies well above the solid, so the last ligand may leave more easily at a real step or island. A metal atom can also do so with one of the face's O, as at a kink, and in a further run with one halogen. Either can give etching, which may or may not be real. Where DFT's layers of a compound film's own elements, or of Al or Zn, gather into islands, atoms also pass straight between those and the solids, which can speed etching as well as growth, though a step's values are a lone adatom's. Other atoms first have to leave theirs.", "simulation": "Our own mean-field rate equations, with 15 sites a nm² and nothing fitted to measurements, ran from the clean face for up to 100 cycles. Residues can go on building up for thousands, so even a growth that isn't marked as still changing may later fall, or stop. By-products never return, one with a metal, Si or B but no C or H leaves no faster than its vapour pressure in that functional allows (where it isn't also a reactant, and the calculated solids and 100 Pa of O2 can make it up; RPBE's is often many powers of ten above the others', and can give false etching), and the face keeps its structure. In a cycle, residues stay on top and block the face, and a solid that their chemical potentials favour is only noted. The precursor was also run by itself, on the steps that all its cycles on this face share, and once more with its metal's carbides, nitrides, oxides and phosphides free to grow and one atomic layer of the film within reach. Any carbon of its own can also become graphite, with no barrier, in a third such run, and in no other. In those three its own O, and its N except on a nitride, are crowded as its other fragments are. No other solid has a surface of its own, so the model can miss the growth of an oxide that ends a real window. The cycles ended sooner only where they repeated exactly, or were very slow to integrate. Any others are marked as still changing if their deposit varied by over 5% plus 0.005 atoms a nm² in the last 30, unless they swing. A swing's mean can depend on the time steps. Bare foreign adatoms that are under 1e-20 a site name no solid, unless the face also holds islands of them, or bare carbon chains.", "crowding": "A fragment's binding weakens as in DFT's layers of it, or of one with the same two or more atoms other than H, and steeply beyond the densest, which a small cell can make too sharp for a large ligand. Any other, and NH3, is raised by the layer's spreading pressure times its van der Waals footprint, and if it's volatile by at most its binding. Any attraction in DFT's layers is left out, unless single atoms gather into islands. A gas with a calculated vapour pressure counts as volatile above 1e-4 Pa, a sharp switch that can itself start or stop the growth. Only this cycle's own layers lend their curves, so another cycle on this face may crowd the same fragment differently. A molecule that may lie on top of the layer takes almost no room, so one that evaporates slowly can pile up past a layer. A metal complex's saddle is raised as its reactants are, and any other by the mean of its two sides. There are no hydrogen bonds between unlike species, so NH3 and H2O are hindered too much. In 5678 of our rev-vdW-DF2 calculations of a fragment or a saddle in a layer of another, made after this rule was chosen, the mean rise was 0.52 eV, and 0.80 eV by this rule, whose mean error was 0.50 eV (77% of the rises' mean size). 40% of those layers were of O, CO, Cl or F, and 75% on pure metals. A full layer can jam, since a step's products need their whole size in it, which can give a false lack of growth. Growth can be very sensitive to those sizes: making one residue 7% smaller cut one cycle's a hundredfold, and giving fragments that differ only in H their own sizes, in place of one, moved some onsets by over 200 K, in several functionals alike. The model also assumes that H crowds only H, that bare metal atoms crowd only each other, that a co-reactant's own O, N, halogen, Si, B, Al or Zn species crowd only each other (but for O beside a halide or oxide precursor), and that all the rest crowd each other. In DFT's layers those groups do crowd each other. The assumption stands in for a real layer's defects and for reactions on top of it, so the groups' amounts can add up to more than a real face holds. One further run has a single group. Where a layer was calculated in two cells, and its lone fragment binds more strongly in the wider one than in the narrower, that gain is left out, as is any smaller repulsion."}, "checks_against_measurements": ["This model missed our pass mark against published processes (70% of each outcome right, and temperatures within 50 K, better than guessing their median and 75% in order). So did an earlier version, whose cases guided its changes. It ran at its own doses, on flat faces, and is fitted to no case, but wasn't built blind to any. Growth counted, self-limited or not, at any temperature that the paper tried, unless one foreign solid stayed favoured. The figures are rev-vdW-DF2's. Its new cases are too few for a pass. Of 6 processes that grew the metal, it grew it in 3, but all of those are just old cases with one more dose. In 6 that grew an oxide or a nitride, it grew no metal, but nothing else either. For 7 precursors, its temperatures of decomposition were a mean 219 K from the published ones (42% of the absolute temperature; +162 K with its sign), or 120 K (23%; +40 K) if their carbon can become graphite, against 85 K for guessing their median. Many of the published ones are only upper bounds, and one is disputed. On the old cases, which are no test of the changes, it grew the metal in 19 of the 24 that did (RPBE in 4, and rev-vdW-DF2 in 2 if every adsorbate crowds every other), and wrongly in 3 of the 11 that didn't. It was off by 78 K (16%; +58 K) in 18 lowest reported temperatures of growth, against 47 K for guessing, and by 267 K (50%; +255 K) in 8 of decomposition, or 126 K (24%; +37 K) with graphite, against 86 K. Temperatures outside 50 to 650 °C count as those ends, and without graphite 9 of the 15 precursors didn't decompose below 650 °C. Most of the processes that grew the metal burn the ligands of Ru, Rh or Ir, and none confirms the model's growth from a chloride, or of a silicide or an aluminide.", "The model also missed our pass mark on published processes for Co, Cu, Ni, Pt, W and four nitrides, with no silicide or aluminide among them. They were listed beforehand, but the model was then changed after runs on closely related cycles, and a few weren't calculated. In rev-vdW-DF2 it grew the metal in 13 of 15 that did (7 if every adsorbate crowds every other, and 4 in RPBE), though two of those were only a Cu precursor's own decomposition. The count stayed at 13 until more of nitrogen's steps were added, which made it 14, but that came after these results had been seen, so the gain is no test. It grew the metal in just 2 of 12 more that had been set aside as poorer tests. It grew a conducting nitride in 2 of 10 that did, and only from 450 °C. Of 28 that gave an oxide, another nitride or nothing, it wrongly grew the conductor in 11 (4 with that crowding), and nothing in 14. With O₂ or O₃ as the only co-reactant, all 12 processes of Co, Cu, Ni and W really gave oxides, but it gave the metal in 7. It was off by a mean 122 K (23% of the absolute temperature; +89 K with its sign) in 11 lowest reported temperatures of growth, most of all on the nitrides, against 79 K for guessing their median. In 11 temperatures of decomposition, many only bounds and none on Cu or Ni, it was off by 264 K (51%; +264 K), or 135 K (26%; +84 K) with graphite, against 66 K. Those figures count as 650 °C the 2 that didn't grow below that, and the 7 that didn't decompose (1 with graphite).", "Against the tabulated enthalpies of 26 whole reactions of 12 precursors (halides, carbonyls and RuO₄), for each molecule of precursor, the mean absolute error was 1.57 eV (47% of the mean size) in rev-vdW-DF2, 1.59 (47%) in r²SCAN+rVV10, 1.94 (57%) in optB88-vdW and 1.76 (52%) in RPBE. Every one was too far uphill in every method, so the methods' spread doesn't show this error. VASP repeated three of them in all but RPBE, and was a further 0.05 to 0.36 eV uphill (2% to 13% of the error). In rev-vdW-DF2, 93 differences between them of over 0.3 eV (5.1 on average) were 15% off, and 95% had the right sign. So rev-vdW-DF2 missed our pass mark (0.5 eV and 15%). For 3 that burn two precursors' ligands, the mean absolute error was 5.53 eV (8.9% of the mean size) in rev-vdW-DF2, 4.46 (7.1%) in r²SCAN+rVV10, 5.67 (9.1%) in optB88-vdW and 4.88 (7.8%) in RPBE. So rev-vdW-DF2 missed our pass mark (the same).", "Against 15 barriers of small molecules on Ru, Rh, Ir and NiAl, derived from measurements (three are those of functionals that match molecular beams, one of them RPBE), the mean absolute error was 0.41 eV (46% of the mean size) in rev-vdW-DF2, 0.50 (55%) in r²SCAN+rVV10, 0.35 (39%) in optB88-vdW and 0.16 (18%) in RPBE. On average rev-vdW-DF2 put the 7 from the gas 0.56 eV (77%) too low, the 5 splittings on the surface 0.29 eV (31%) too low and the 3 recombinations 0.28 eV (22%) too high. In rev-vdW-DF2, 29 differences between them of over 0.2 eV (0.87 on average) were 58% off, and 86% had the right sign. So rev-vdW-DF2 missed our pass mark (0.2 eV and 25%, with differences under 50% off and 85% right in sign). RPBE met it. Trends between faces are barely tested. No measured case had a halogen, a precursor or a large ligand, or was on Mo or a silicide.", "Against 9 binding energies of H, O and small molecules on Ru, Rh and Ir, derived from measurements, the mean absolute error was 0.33 eV (29% of the mean size) in rev-vdW-DF2, 0.49 (43%) in r²SCAN+rVV10, 0.33 (29%) in optB88-vdW and 0.29 (25%) in RPBE. In rev-vdW-DF2, all of them were too strong. RPBE's error is mostly that of NH₃ and two alkanes, which it binds too weakly or not at all. In rev-vdW-DF2, 7 differences between them of over 0.2 eV (0.61 on average) were 25% off, and 100% had the right sign. So rev-vdW-DF2 missed our pass mark (0.2 eV and 25%, with differences under 50% off and 85% right in sign). Trends between faces are barely tested. No measured case had a halogen, a precursor or a large ligand, or was on Mo or a compound."], "this_network": {"fragments": 81, "steps": {"with a saddle": 111, "with no saddle on their lowest proposed path": 1, "with an estimated top": 1}, "layers": 14}, "how_steps_are_given": "Each functional's list is the reaction energy and the barrier (electronic, in eV), and log10 of the rate constant per second at 200, 300 and 400 °C. All are for the bare face, and count from reactants that lie apart, so crowding changes them. A rate is the constant times each reactant's coverage, and a landing's is for one site at its dose's pressure. The bonds and the prefactor are rev-vdW-DF2's, and the prefactor goes with the electronic barrier at 300 °C. The lists of fastest steps rank only scissions, chosen transfers and desorption, and not additions or most other reverse steps, which may be faster.", "cycle": {"simulation": "rev-vdW-DF2's at 425 °C", "outcome": "self-limited growth, with solid C favoured", "its last cycle's balance for each Rh atom, to two figures, without traces but with side reactions, which an endless supply of gas can make huge": "Rh(CH2CHCHCH2)Cp(g) + 6000 NH3(g) → Rh(s) + 0.53 CH2CHCHCH2(g) + 0.26 C2H2(g) + 6.3 HCN(g) + 9000 H2(g) + 3000 N2(g)", "route": "One closed route along that cycle's net flows, for one unit of Rh. Others run beside it, so its net reaction needn't be the balance.", "net": {"reaction": "Rh(CH2CHCHCH2)Cp(g) + 9 NH3(g) → Rh(s) + 9 HCN(g) + 29/2 H2(g)", "electronic energy, and free energy at 200, 300 and 400 °C with each gas at 1 bar, in eV": {"rev-vdW-DF2": [18.0, 6.07, 4.27, 2.44], "r²SCAN+rVV10": [20.15, 8.23, 6.43, 4.59], "optB88-vdW": [16.97, 5.05, 3.25, 1.41], "RPBE": [17.03, 5.1, 3.31, 1.47]}, "agreement": "The functionals agree on the sign at 300 °C, where they differ by up to 3.18 eV, or 74% of its mean size.", "by_other_methods": {"about": "Enthalpy at 298 K, partly from measurement. The gases and the solid's free atoms are in each method, in Gaussians, with rev-vdW-DF2's vibrations. The atoms condense by their elements' measured enthalpies of sublimation (CRC Handbook, 2000), and a compound forms from its elements in rev-vdW-DF2. It has no spin–orbit coupling, whose lowering of a heavy atom would put deposition further downhill. No rate or simulation uses it. Against the tabulated enthalpies of 12 reductions of gaseous halides and oxides by H₂, the mean absolute error was 0.46 eV (20% of the mean size) in ωB97M-V, 0.55 (23%) in ωB97M(2) and 0.35 (15%) in CCSD(T). So ωB97M-V missed our pass mark (0.5 eV and 15%). On the 26 reactions by which the slabs' methods were checked, the mean absolute error was 0.72 eV (21% of the mean size) in ωB97M-V, 0.85 (25%) in ωB97M(2) and 0.32 (9.4%) in CCSD(T). On the 3 that burn ligands, the mean absolute error was 1.68 eV (2.7% of the mean size) in ωB97M-V, 1.68 (2.7%) in ωB97M(2) and 0.32 (2.1%) in CCSD(T) (on the 1 that gave a value). No scored case had Rh or Ir.", "enthalpy_at_25_°C_eV": {"CCSD(T)": 13.96, "ωB97M-V": 14.77, "ωB97M(2)": 14.65}}}, "doses": [{"dose": "Rh(CH2CHCHCH2)Cp", "sum": "Rh(CH2CHCHCH2)Cp(g) → Rh(s) + 11/2 H2(g) + 9 C*", "steps": [{"step": "Rh(CH2CHCHCH2)Cp(g) → Rh(CH2CHCHCH2)(Cp)*", "rev-vdW-DF2": [-3.98, 0.0, 3.7, 3.7, 3.7], "r²SCAN+rVV10": [-4.63, 0.0, 3.7, 3.7, 3.7], "optB88-vdW": [-3.82, 0.0, 3.7, 3.7, 3.7], "RPBE": [-1.25, 0.0, 3.7, 3.7, 3.7]}, {"step": "Rh(CH2CHCHCH2)(Cp)* → Rh(cyclo[CCHCHCHCH])(CH2CHCHCH2)* + H*", "rev-vdW-DF2": [-0.65, 0.47, 8.6, 9.3, 9.9], "r²SCAN+rVV10": [-0.67, 0.42, 9.1, 9.8, 10.2], "optB88-vdW": [-0.7, 0.51, 8.1, 8.9, 9.5], "RPBE": [-0.8, 0.52, 8.1, 8.9, 9.5], "bonds_at_the_saddle": "C–H 1.54 Å", "log10_prefactor": 13.5}, {"step": "Rh(cyclo[CCHCHCHCH])(CH2CHCHCH2)* → Rh(CH2CHCHCH2)* + cyclo[CCHCHCHCH]*", "rev-vdW-DF2": [0.72, 0.82, 3.9, 5.4, 6.5], "r²SCAN+rVV10": [0.73, 0.81, 4.0, 5.5, 6.5], "optB88-vdW": [0.68, 0.83, 3.8, 5.3, 6.4], "RPBE": [0.62, 0.79, 4.2, 5.7, 6.7], "bonds_at_the_saddle": "Rh–C 2.96 Å", "log10_prefactor": 12.6}, {"step": "Rh(CH2CHCHCH2)* → Rh(CH2CHCHCH)* + H*", "rev-vdW-DF2": [-0.05, 0.46, 9.4, 10.1, 10.5], "r²SCAN+rVV10": [-0.14, 0.42, 9.9, 10.4, 10.8], "optB88-vdW": [0.05, 0.55, 8.5, 9.3, 9.8], "RPBE": [0.14, 0.6, 8.0, 8.8, 9.5], "bonds_at_the_saddle": "C–H 1.63 Å", "log10_prefactor": 14.1}, {"step": "cyclo[CCHCHCHCH]* → cyclo[CCCHCHCH]* + H*", "rev-vdW-DF2": [0.1, 0.6, 7.9, 8.9, 9.5], "r²SCAN+rVV10": [0.03, 0.58, 8.0, 9.0, 9.6], "optB88-vdW": [0.14, 0.66, 7.3, 8.3, 9.1], "RPBE": [0.1, 0.61, 7.8, 8.7, 9.4], "bonds_at_the_saddle": "C–H 1.64 Å", "log10_prefactor": 14.1}, {"step": "Rh(CH2CHCHCH)* → Rh* + CH2CHCHCH*", "rev-vdW-DF2": [-0.07, 0.3, 9.1, 9.7, 10.1], "r²SCAN+rVV10": [-0.06, 0.28, 9.3, 9.9, 10.2], "optB88-vdW": [-0.11, 0.3, 9.2, 9.7, 10.1], "RPBE": [-0.01, 0.44, 7.7, 8.5, 9.1], "bonds_at_the_saddle": "Rh–C 3.21 Å", "log10_prefactor": 12.4}, {"step": "cyclo[CCCHCHCH]* → CCHCHCHC*", "rev-vdW-DF2": [-0.73, 0.91, 4.8, 6.5, 7.7], "r²SCAN+rVV10": [-0.91, 0.99, 4.0, 5.8, 7.1], "optB88-vdW": [-0.63, 0.83, 5.7, 7.2, 8.3], "RPBE": [-0.59, 0.69, 7.2, 8.4, 9.3], "bonds_at_the_saddle": "C–C 2.07 Å", "log10_prefactor": 14.5}, {"step": "CCHCHCHC* → CHCHCHC* + C*", "rev-vdW-DF2": [-0.36, 1.26, 0.3, 2.6, 4.2], "r²SCAN+rVV10": [-0.42, 1.39, -1.1, 1.4, 3.2], "optB88-vdW": [-0.25, 1.26, 0.4, 2.6, 4.2], "RPBE": [-0.29, 1.15, 1.5, 3.5, 5.0], "bonds_at_the_saddle": "C–C 2.04 Å", "log10_prefactor": 13.7}, {"step": "CH2CHCHCH* → CH2CHCCH* + H*", "rev-vdW-DF2": [-0.34, 0.28, 11.5, 11.7, 12.0], "r²SCAN+rVV10": [-0.44, 0.25, 11.8, 12.0, 12.2], "optB88-vdW": [-0.25, 0.38, 10.4, 10.9, 11.2], "RPBE": [-0.21, 0.38, 10.4, 10.8, 11.2], "bonds_at_the_saddle": "C–H 1.54 Å", "log10_prefactor": 14.2}, {"step": "CH2CHCCH* → CHCHCCH* + H*", "rev-vdW-DF2": [-0.12, 0.36, 10.2, 10.7, 11.1], "r²SCAN+rVV10": [-0.18, 0.34, 10.4, 10.9, 11.2], "optB88-vdW": [-0.07, 0.43, 9.5, 10.2, 10.6], "RPBE": [-0.03, 0.44, 9.4, 10.1, 10.5], "bonds_at_the_saddle": "C–H 1.62 Å", "log10_prefactor": 13.9}, {"step": "CHCHCCH* → CHCCHC* + H*", "rev-vdW-DF2": [0.1, 0.7, 6.9, 8.0, 8.8], "r²SCAN+rVV10": [0.03, 0.67, 7.2, 8.3, 9.1], "optB88-vdW": [0.21, 0.79, 6.0, 7.3, 8.2], "RPBE": [0.15, 0.74, 6.5, 7.7, 8.5], "bonds_at_the_saddle": "C–H 1.58 Å", "log10_prefactor": 14.2}, {"step": "CHCHCHC* → CCHCHC* + H*", "rev-vdW-DF2": [-0.41, 0.32, 11.2, 11.6, 12.0], "r²SCAN+rVV10": [-0.52, 0.28, 11.6, 12.0, 12.2], "optB88-vdW": [-0.32, 0.41, 10.3, 10.8, 11.3], "RPBE": [-0.34, 0.38, 10.6, 11.1, 11.5], "bonds_at_the_saddle": "C–H 1.48 Å", "log10_prefactor": 14.4}, {"step": "CCHCHC* → CHCHC* + C*", "rev-vdW-DF2": [0.09, 1.32, -0.6, 1.8, 3.5], "r²SCAN+rVV10": [-0.02, 1.3, -0.4, 1.9, 3.6], "optB88-vdW": [0.11, 1.35, -0.9, 1.6, 3.3], "RPBE": [0.13, 1.38, -1.2, 1.3, 3.0], "bonds_at_the_saddle": "C–C 1.78 Å", "log10_prefactor": 13.4}, {"step": "CHCCHC* → 2 CHC*", "rev-vdW-DF2": [-0.22, 0.94, 4.0, 5.7, 6.9], "r²SCAN+rVV10": [-0.35, 0.91, 4.3, 5.9, 7.1], "optB88-vdW": [-0.22, 0.99, 3.4, 5.2, 6.5], "RPBE": [-0.23, 0.96, 3.8, 5.5, 6.7], "bonds_at_the_saddle": "C–C 1.91 Å", "log10_prefactor": 13.9}, {"step": "CHCHC* → C2H2* + C*", "rev-vdW-DF2": [-1.18, 0.28, 10.6, 11.0, 11.3], "r²SCAN+rVV10": [-1.29, 0.26, 10.9, 11.2, 11.5], "optB88-vdW": [-1.09, 0.41, 9.1, 9.8, 10.3], "RPBE": [-1.07, 0.4, 9.3, 10.0, 10.4], "bonds_at_the_saddle": "C–C 1.74 Å", "log10_prefactor": 13.5}, {"step": "C2H2* → CHC* + H*", "rev-vdW-DF2": [0.09, 0.79, 6.3, 7.5, 8.4], "r²SCAN+rVV10": [-0.01, 0.75, 6.7, 7.9, 8.7], "optB88-vdW": [0.17, 0.86, 5.4, 6.9, 7.9], "RPBE": [0.16, 0.84, 5.7, 7.1, 8.1], "bonds_at_the_saddle": "C–H 1.54 Å", "log10_prefactor": 14.5}, {"step": "CHC* → C2* + H*", "times": "3", "rev-vdW-DF2": [0.84, 1.5, -1.5, 1.1, 2.9], "r²SCAN+rVV10": [0.73, 1.49, -1.4, 1.2, 3.0], "optB88-vdW": [0.82, 1.49, -1.4, 1.1, 3.0], "RPBE": [0.9, 1.55, -2.1, 0.6, 2.5], "bonds_at_the_saddle": "C–H 1.63 Å", "log10_prefactor": 14.3}, {"step": "C2* → 2 C*", "times": "3", "rev-vdW-DF2": [-1.88, 0.79, 4.3, 5.7, 6.7], "r²SCAN+rVV10": [-2.01, 0.79, 4.3, 5.7, 6.7], "optB88-vdW": [-1.68, 0.91, 3.0, 4.6, 5.8], "RPBE": [-1.75, 0.85, 3.7, 5.2, 6.3], "bonds_at_the_saddle": "C–C 1.80 Å", "log10_prefactor": 12.7}, {"step": "2 H* → H2*, with no saddle by assumption", "times": "11/2", "note": "Many starts of H2* fell apart as they relaxed on the learned potential PET-MAD, so the simulation lets it split and rejoin with no saddle, beside any path that has one. DFT didn't test that.", "reaction_energy_eV": {"rev-vdW-DF2": 0.99, "r²SCAN+rVV10": 1.2, "optB88-vdW": 0.89, "RPBE": 0.8}}, {"step": "H2* → H2(g)", "times": "11/2", "rev-vdW-DF2": [0.05, 0.05, 11.3, 11.2, 11.2], "r²SCAN+rVV10": [0.08, 0.08, 11.0, 11.0, 11.0], "optB88-vdW": [0.07, 0.07, 11.1, 11.1, 11.1], "RPBE": [-0.05, 0.0, 12.4, 12.1, 11.9], "log10_prefactor": 11.7}, {"step": "Rh* → Rh(s)", "reaction_energy_eV": {"rev-vdW-DF2": -0.83, "r²SCAN+rVV10": -0.84, "optB88-vdW": -0.76, "RPBE": -0.67}}]}, {"dose": "NH3", "sum": "9 NH3(g) + 9 C* → 9 HCN(g) + 9 H2(g)", "steps": [{"step": "NH3(g) → NH3*", "times": "9", "rev-vdW-DF2": [-1.17, 0.0, 5.3, 5.2, 5.2], "r²SCAN+rVV10": [-1.29, 0.0, 5.3, 5.2, 5.2], "optB88-vdW": [-1.16, 0.0, 5.3, 5.2, 5.2], "RPBE": [-0.64, 0.0, 5.3, 5.2, 5.2]}, {"step": "NH3* → NH2* + H*", "times": "9", "rev-vdW-DF2": [-0.17, 0.98, 3.0, 4.5, 5.6], "r²SCAN+rVV10": [-0.27, 0.96, 3.2, 4.7, 5.8], "optB88-vdW": [-0.14, 1.03, 2.4, 4.1, 5.2], "RPBE": [0.01, 1.15, 1.2, 3.0, 4.3], "bonds_at_the_saddle": "N–H 1.43 Å", "log10_prefactor": 13.1}, {"step": "NH2* → NH* + H*", "times": "9", "rev-vdW-DF2": [-0.17, 1.12, 3.4, 5.1, 6.4], "r²SCAN+rVV10": [-0.25, 1.15, 3.1, 4.9, 6.1], "optB88-vdW": [-0.1, 1.18, 2.8, 4.6, 5.9], "RPBE": [-0.01, 1.22, 2.3, 4.2, 5.6], "bonds_at_the_saddle": "N–H 1.56 Å", "log10_prefactor": 15.0}, {"step": "NH* → H* + N*", "times": "9", "rev-vdW-DF2": [0.2, 1.38, 0.4, 2.7, 4.3], "r²SCAN+rVV10": [0.18, 1.46, -0.4, 2.0, 3.8], "optB88-vdW": [0.23, 1.43, -0.1, 2.3, 4.0], "RPBE": [0.2, 1.39, 0.3, 2.6, 4.3], "bonds_at_the_saddle": "N–H 1.49 Å", "log10_prefactor": 14.9}, {"step": "C* + N* → CN*", "times": "9", "rev-vdW-DF2": [0.56, 2.21, -10.8, -6.7, -3.8], "r²SCAN+rVV10": [0.61, 2.33, -12.1, -7.8, -4.7], "optB88-vdW": [0.42, 2.18, -10.5, -6.5, -3.6], "RPBE": [0.42, 2.14, -10.1, -6.1, -3.3], "bonds_at_the_saddle": "C–N 1.87 Å", "log10_prefactor": 12.7}, {"step": "CN* + H* → HCN*", "times": "9", "rev-vdW-DF2": [0.09, 0.72, 5.1, 6.4, 7.4], "r²SCAN+rVV10": [0.23, 0.79, 4.3, 5.8, 6.9], "optB88-vdW": [0.06, 0.73, 4.9, 6.3, 7.3], "RPBE": [0.06, 0.72, 5.1, 6.4, 7.4], "bonds_at_the_saddle": "C–H 1.50 Å", "log10_prefactor": 12.7}, {"step": "HCN* → HCN(g)", "times": "9", "rev-vdW-DF2": [2.2, 2.2, -6.0, -2.0, 0.8], "r²SCAN+rVV10": [2.47, 2.47, -8.9, -4.4, -1.2], "optB88-vdW": [2.07, 2.07, -4.7, -0.9, 1.7], "RPBE": [1.39, 1.39, 2.6, 5.1, 6.8], "log10_prefactor": 17.3}, {"step": "2 H* → H2*, with no saddle by assumption", "times": "9", "values": "as above"}, {"step": "H2* → H2(g)", "times": "9", "values": "as above"}]}]}, "competing_reactions": {"fastest_steps_of_each_reactant_and_ligand": {"Rh(CH2CHCHCH2)(Cp)*": [{"step": "Rh(CH2CHCHCH2)(Cp)* → Rh(cyclo[CCHCHCHCH])(CH2CHCHCH2)* + H*", "values": "as above"}, {"step": "Rh(CH2CHCHCH2)(Cp)* → Rh(CH2CHCHCH)(Cp)* + H*", "rev-vdW-DF2": [-0.36, 0.69, 6.1, 7.3, 8.2], "r²SCAN+rVV10": [-0.4, 0.7, 6.1, 7.3, 8.2], "optB88-vdW": [-0.32, 0.72, 5.8, 7.1, 8.0], "RPBE": [-0.17, 0.61, 7.0, 8.0, 8.8], "bonds_at_the_saddle": "C–H 1.57 Å", "log10_prefactor": 13.4}, {"step": "Rh(CH2CHCHCH2)(Cp)* → Rh(Cp)* + CH2CHCHCH2*", "rev-vdW-DF2": [-0.45, 0.67, 5.8, 7.0, 7.9], "r²SCAN+rVV10": [-0.36, 0.67, 5.7, 7.0, 7.9], "optB88-vdW": [-0.63, 0.65, 6.0, 7.2, 8.1], "RPBE": [-1.22, 0.6, 6.6, 7.7, 8.5], "bonds_at_the_saddle": "Rh–C 3.08 Å", "log10_prefactor": 12.9}, {"step": "Rh(CH2CHCHCH2)(Cp)* → Rh(CH2CHCHCH2)Cp(g)", "rev-vdW-DF2": [3.98, 3.98, -25.3, -17.7, -12.4], "r²SCAN+rVV10": [4.63, 4.63, -32.2, -23.4, -17.3], "optB88-vdW": [3.82, 3.82, -23.6, -16.3, -11.2], "RPBE": [1.25, 1.25, 3.8, 6.3, 8.0], "log10_prefactor": 17.3}], "NH3*": [{"step": "NH3* → NH3(g)", "rev-vdW-DF2": [1.17, 1.17, 3.5, 5.5, 6.8], "r²SCAN+rVV10": [1.29, 1.29, 2.2, 4.3, 5.8], "optB88-vdW": [1.16, 1.16, 3.6, 5.5, 6.8], "RPBE": [0.64, 0.64, 9.1, 10.1, 10.7], "log10_prefactor": 15.7}, {"step": "NH3* → NH2* + H*", "values": "as above"}, {"step": "NH3* + NH* → 2 NH2*", "rev-vdW-DF2": [0.0, 1.07, 1.6, 3.3, 4.6], "r²SCAN+rVV10": [-0.02, 1.14, 0.9, 2.7, 4.0], "optB88-vdW": [-0.04, 1.04, 1.9, 3.6, 4.7], "RPBE": [0.02, 1.03, 2.0, 3.7, 4.8], "bonds_at_the_saddle": "N–H 1.27 Å, N–H 1.32 Å", "log10_prefactor": 12.7}], "CH2CHCHCH2*": [{"step": "CH2CHCHCH2* → CH2CHCHCH* + H*", "rev-vdW-DF2": [0.01, 0.51, 8.5, 9.3, 9.8], "r²SCAN+rVV10": [-0.07, 0.48, 8.9, 9.5, 10.0], "optB88-vdW": [0.09, 0.6, 7.5, 8.4, 9.1], "RPBE": [0.16, 0.65, 7.1, 8.0, 8.7], "bonds_at_the_saddle": "C–H 1.62 Å", "log10_prefactor": 13.7}, {"step": "CH2CHCHCH2* → CH2CHCHCH2(g)", "rev-vdW-DF2": [2.72, 2.72, -10.7, -5.7, -2.3], "r²SCAN+rVV10": [3.12, 3.12, -15.0, -9.3, -5.3], "optB88-vdW": [2.64, 2.64, -9.8, -5.0, -1.7], "RPBE": [1.38, 1.38, 3.5, 6.0, 7.7], "log10_prefactor": 18.2}], "(Cp)*": [{"step": "(Cp)* → CHCHCHCHCH*", "rev-vdW-DF2": [0.54, 1.02, 2.1, 3.9, 5.2], "r²SCAN+rVV10": [0.43, 1.01, 2.1, 3.9, 5.2], "optB88-vdW": [0.61, 1.06, 1.7, 3.6, 4.9], "RPBE": [0.67, 1.07, 1.6, 3.5, 4.8], "bonds_at_the_saddle": "C–C 2.03 Å", "log10_prefactor": 12.8}, {"step": "(Cp)* → cyclo[CCHCHCHCH]* + H*", "rev-vdW-DF2": [0.83, 1.32, 0.3, 2.5, 4.1], "r²SCAN+rVV10": [0.79, 1.3, 0.5, 2.7, 4.2], "optB88-vdW": [0.85, 1.41, -0.7, 1.7, 3.4], "RPBE": [0.87, 1.39, -0.4, 1.9, 3.6], "bonds_at_the_saddle": "C–H 1.68 Å", "log10_prefactor": 14.1}]}, "the_precursor_alone": {"about": "One dose and purge of the precursor on the clean face at 400 °C, in rev-vdW-DF2's simulation.", "gases_given_off_less_taken_up_per_nm2": {"H2(g)": 6.8, "Rh(CH2CHCHCH2)Cp(g)": -1.7, "CH2CHCHCH2(g)": 0.18, "C2H2(g)": 0.085}, "left_on_each_nm2": {"C*": 8.2, "CCHCHCHC*": 1.2}, "one_of_its_routes": "Rh(CH2CHCHCH2)Cp(g) → Rh(s) + CCHCHCHC* + 4 H2(g) + 4 C*", "steps": [{"step": "Rh(CH2CHCHCH2)Cp(g) → Rh(CH2CHCHCH2)(Cp)*", "values": "as above"}, {"step": "Rh(CH2CHCHCH2)(Cp)* → Rh(cyclo[CCHCHCHCH])(CH2CHCHCH2)* + H*", "values": "as above"}, {"step": "Rh(cyclo[CCHCHCHCH])(CH2CHCHCH2)* → Rh(CH2CHCHCH2)* + cyclo[CCHCHCHCH]*", "values": "as above"}, {"step": "Rh(CH2CHCHCH2)* → Rh(CH2CHCHCH)* + H*", "values": "as above"}, {"step": "cyclo[CCHCHCHCH]* → cyclo[CCCHCHCH]* + H*", "values": "as above"}, {"step": "Rh(CH2CHCHCH)* → Rh* + CH2CHCHCH*", "values": "as above"}, {"step": "cyclo[CCCHCHCH]* → CCHCHCHC*", "values": "as above"}, {"step": "CH2CHCHCH* → CH2CHCCH* + H*", "values": "as above"}, {"step": "CH2CHCCH* → CHCHCCH* + H*", "values": "as above"}, {"step": "CHCHCCH* → CHCCHC* + H*", "values": "as above"}, {"step": "CHCCHC* → CHCCH* + C*", "rev-vdW-DF2": [-0.34, 0.83, 4.8, 6.3, 7.3], "r²SCAN+rVV10": [-0.46, 0.79, 5.1, 6.6, 7.6], "optB88-vdW": [-0.3, 0.9, 4.0, 5.6, 6.8], "RPBE": [-0.29, 0.9, 4.0, 5.6, 6.8], "bonds_at_the_saddle": "C–C 1.89 Å", "log10_prefactor": 13.5}, {"step": "CHCCH* → CHC* + CH*", "rev-vdW-DF2": [-0.73, 0.86, 4.3, 5.8, 6.9], "r²SCAN+rVV10": [-0.85, 0.86, 4.3, 5.8, 6.9], "optB88-vdW": [-0.63, 0.95, 3.4, 5.1, 6.3], "RPBE": [-0.68, 0.93, 3.6, 5.2, 6.4], "bonds_at_the_saddle": "C–C 1.79 Å", "log10_prefactor": 13.4}, {"step": "CHC* → CH* + C*", "rev-vdW-DF2": [-0.84, 1.13, 1.2, 3.2, 4.6], "r²SCAN+rVV10": [-0.97, 1.11, 1.4, 3.4, 4.8], "optB88-vdW": [-0.72, 1.21, 0.3, 2.5, 4.0], "RPBE": [-0.74, 1.21, 0.4, 2.5, 4.1], "bonds_at_the_saddle": "C–C 1.92 Å", "log10_prefactor": 13.1}, {"step": "CH* → C* + H*", "times": "2", "rev-vdW-DF2": [-0.2, 0.64, 7.6, 8.6, 9.3], "r²SCAN+rVV10": [-0.31, 0.61, 8.0, 9.0, 9.6], "optB88-vdW": [-0.14, 0.74, 6.7, 7.8, 8.7], "RPBE": [-0.11, 0.73, 6.7, 7.9, 8.7], "bonds_at_the_saddle": "C–H 1.39 Å", "log10_prefactor": 14.3}, {"step": "2 H* → H2*, with no saddle by assumption", "times": "4", "values": "as above"}, {"step": "H2* → H2(g)", "times": "4", "values": "as above"}, {"step": "Rh* → Rh(s)", "values": "as above"}]}, "by_thermodynamics": {"about": "Each reactant's most favourable overall reaction by itself or with the film, whatever its rate, among the calculated solids and this network's gases, by rev-vdW-DF2's free energy at 300 °C.", "Rh(CH2CHCHCH2)Cp": {"reaction": "Rh(CH2CHCHCH2)Cp(g) → Rh(s) + 25/4 C(s) + 11/4 CH4(g)", "electronic energy, and free energy at 200, 300 and 400 °C with each gas at 1 bar, in eV": {"rev-vdW-DF2": [-4.74, -5.7, -5.88, -6.05], "r²SCAN+rVV10": [-4.87, -5.83, -6.01, -6.18], "optB88-vdW": [-4.88, -5.84, -6.02, -6.19], "RPBE": [-3.77, -4.73, -4.91, -5.08]}, "agreement": "The functionals agree on the sign at 300 °C, where they differ by up to 1.11 eV, or 19% of its mean size."}, "NH3": {"reaction": "NH3(g) → 3/2 H2(g) + 1/2 N2(g)", "electronic energy, and free energy at 200, 300 and 400 °C with each gas at 1 bar, in eV": {"rev-vdW-DF2": [0.84, -0.01, -0.12, -0.24], "r²SCAN+rVV10": [0.99, 0.14, 0.03, -0.09], "optB88-vdW": [0.77, -0.08, -0.19, -0.31], "RPBE": [0.8, -0.05, -0.16, -0.28]}, "agreement": "The functionals disagree on the sign at 300 °C, where they differ by up to 0.22 eV, or 176% of its mean size."}}, "decomposition_in_the_gas": {"method": "Single points in Gaussian bases in our DFT code, on PBE0-D3(BJ) structures, for the single steps that a search with the learned potential OrbMol-v2 found likeliest. Saddles have transition-state theory's rates, and bonds that break without one a ceiling, from rejoining at every collision. The rates are for 10 Pa of the vapour in 100 Pa of N2, and are forward ones alone, so less is lost where the products rejoin. Surfaces, chains and routes of several steps aren't counted, and can be far faster. Against 5 measured rates of silanes' and aluminium alkyls' eliminations at high pressure, the rates were off by a mean factor of 18.1 in ωB97M-V, 19.8 in PBE0-D3(BJ) and 86.0 in r²SCAN-D4. As free-energy barriers, in ωB97M-V, 8 differences between them of over 0.2 eV (0.68 on average) were 29% off, and 100% had the right sign. So ωB97M-V missed our pass mark (tenfold, with differences under 50% off and 85% right in sign). No transition metal's rate was checked, nor the slowing at low pressure. These rates aren't in the simulation.", "Rh(CH2CHCHCH2)Cp": {"fastest_at_400_°C": "Rh(CH2CHCHCH2)Cp → RhCp + CH2CHCHCH2", "doubts": ["Some of these results are doubtful; see the notes after them."], "log10 of a ceiling on the calculated channels' forward rate per second at 200, 300 and 400 °C": {"ωB97M-V": [-13.3, -7.4, -3.3], "PBE0-D3(BJ)": [-15.5, -9.2, -4.9], "r²SCAN-D4": [-17.8, -11.2, -6.5], "ωB97M(2)": [-20.0, -13.0, -8.1], "CCSD(T)": [-18.4, -11.7, -6.9]}, "notes_on_the_results": {"doubts": ["The fastest channel, Rh(CH2CHCHCH2)Cp → RhCp + CH2CHCHCH2, needs a change of spin, so its real rate may be lower by many powers of ten.", "ωB97M-V's energy of Rh(CH2CHCHCH2)Cp → RhCp + CH2CHCHCH2 is 47 kJ/mol below CCSD(T)'s 361 (both electronic), so the main value is unsure."]}}, "NH3": {"fastest_at_400_°C": "NH3 → NH2 + H", "log10 of a ceiling on the calculated channels' forward rate per second at 200, 300 and 400 °C": {"ωB97M-V": [-38.2, -29.6, -23.6], "PBE0-D3(BJ)": [-36.8, -28.6, -22.7], "r²SCAN-D4": [-36.3, -28.1, -22.3], "ωB97M(2)": [-38.4, -29.8, -23.8], "CCSD(T)": [-37.9, -29.4, -23.5]}}}}, "simulated_growth": {"about": "Simulated every 25 °C. Growth is the metal's atoms a nm² in the last cycle, and counts from 0.15. It's unlimited, as in chemical vapour deposition, if it's over 30 or if a dose of the precursor by itself still deposits over a quarter as much after 200 to 1,900 s of it, on the shared steps, which lack any traps or routes that this cycle's add. That deposit may then still be changing, by tenfold or more. What one reactant deposits otherwise is named at about that share, and etching is a net loss of the metal. Such rates assume an endless supply of gas. Self-limited growth needn't be saturated, since the cycle may clear the residues that stop a reactant by itself. A window is where growth is self-limited, the metal's share of the deposit is within 9 at.% of the film's, the precursor doesn't go on depositing with its residues, and no foreign solid is named. One is named only if it's favoured at the end of every dose (in unlimited growth, of the precursor's), among the elements and the incomplete set of compounds, nearly all binary, that were calculated. The face also has to hold over one atom a nm² of each of its foreign elements, even if only in whole ligands, so a solid may be favoured within a window too. Of several, the one that gains most for each of its atoms is named, though another may be more stable. All four functionals put every checked deposition from a halide, a carbonyl or RuO4 too far uphill, by about half of its enthalpy's mean size, so a lack of growth, or etching, may be false even where they agree.", "doubt": "As the precursor lands, a ligand already lets go of much of its hold on the metal, so its binding includes that, and its first barriers aren't those of the whole molecule. Whether a search finds such a form is partly chance, and can make similar precursors' binding differ by over 2 eV. The precursor's carbon has no sink in the model's main runs, so any that stays shuts the face, and limits the growth by assumption. A lack of deposition by the precursor alone, or a window's upper end, is therefore no sign that it's stable. In the other limit, if its carbon can also become graphite with no barrier, which may be too easy, the precursor alone first goes on depositing at 275 °C in rev-vdW-DF2. Only bare C atoms and chains become graphite, so any other fragments can jam the face, and delay that by over 100 K. Near or below the simulated amounts of C* and N*, DFT's layers rebuild the face or react, so their saturation is unsure, and a real face may go on reacting.", "rev-vdW-DF2": {"outcomes": {"50 to 400 °C": "no growth of Rh, with solid C favoured", "425 to 475 °C": "self-limited growth, with solid C favoured", "500 to 650 °C": "self-limited growth"}, "°C": [100, 150, 200, 250, 300, 350, 400], "Rh in a cycle": [0, 0, 0, 0, 0, 0.0077, 0.061], "Rh from the precursor alone, with no sink for its carbon": [0, 0, 0, 0, 0, 0, 0], "Rh from the precursor alone, if its residues can form solids, and its carbon graphite, with no barrier": [0, 0.022, 0.022, 0, 4.9, 4.5, 9.4], "still_changing_in_the_last_cycle": "50 °C", "C left in broken ligands by its first dose": [13, 17, 17, 16, 14, 14, 14], "at_400_°C_where_the_cycles_give_no_growth": {"left_on_each_nm2": {"C*": 12, "N*": 3.6}, "most_limiting_step": "C* + N* → CN*, in the dose and purge of NH3. Its barrier on the bare face is 2.21 eV. Made ten times faster both ways, it raises the growth a few cycles later from 0.061 to 0.57, the most of 41 tried that pile up no residue. Over the last 20 of 200 more cycles the mean growth is 0.57 with that haste, and 0.061 without."}}, "r²SCAN+rVV10": {"outcomes": {"50 to 425 °C": "no growth of Rh, with solid C favoured", "450 to 475 °C": "self-limited growth, with solid C favoured", "500 to 650 °C": "self-limited growth"}, "°C": [100, 150, 200, 250, 300, 350, 400], "Rh in a cycle": [0, 0, 0, 0, 0, 0, 0.044], "Rh from the precursor alone, with no sink for its carbon": [0, 0, 0, 0, 0, 0, 0], "Rh from the precursor alone, if its residues can form solids, and its carbon graphite, with no barrier": [0, 0, 0, 0, 0, 3.8, 5.1], "still_changing_in_the_last_cycle": "50 °C", "C left in broken ligands by its first dose": [14, 17, 16, 16, 15, 14, 14], "at_400_°C_where_the_cycles_give_no_growth": {"left_on_each_nm2": {"C*": 12, "N*": 6.1, "CCHCHCHC*": 0.069}, "most_limiting_step": "C* + N* → CN*, in the dose and purge of NH3. Its barrier on the bare face is 2.33 eV. Made ten times faster both ways, it raises the growth a few cycles later from 0.044 to 0.36, the most of 34 tried that pile up no residue. Over the last 20 of 200 more cycles the mean growth is 0.36 with that haste, and 0.044 without."}}, "optB88-vdW": {"outcomes": {"50 to 425 °C": "no growth of Rh, with solid C favoured", "450 to 500 °C": "self-limited growth, with solid C favoured", "525 to 650 °C": "self-limited growth"}, "°C": [100, 150, 200, 250, 300, 350, 400], "Rh in a cycle": [0, 0.0052, 0.0062, 0, 0, 0.0059, 0.05], "Rh from the precursor alone, with no sink for its carbon": [0, 0, 0, 0, 0, 0, 0], "Rh from the precursor alone, if its residues can form solids, and its carbon graphite, with no barrier": [0, 0, 0.72, 3.0, 4.2, 4.9, 14], "C left in broken ligands by its first dose": [7.3, 17, 17, 16, 16, 15, 14], "at_400_°C_where_the_cycles_give_no_growth": {"left_on_each_nm2": {"C*": 12, "N*": 2.0}, "most_limiting_step": "C* + N* → CN*, in the dose and purge of NH3. Its barrier on the bare face is 2.18 eV. Made ten times faster both ways, it raises the growth a few cycles later from 0.05 to 0.45, the most of 36 tried that pile up no residue. Over the last 20 of 200 more cycles the mean growth is 0.45 with that haste, and 0.05 without."}}, "RPBE": {"outcomes": {"50 to 550 °C": "no growth of Rh, with solid C favoured", "575 to 650 °C": "self-limited growth"}, "°C": [100, 150, 200, 250, 300, 350, 400], "Rh in a cycle": [0, 0, 0, 0, 0, 0, 0], "Rh from the precursor alone, with no sink for its carbon": [0.013, 0, 0, 0, 0, 0, 0], "Rh from the precursor alone, if its residues can form solids, and its carbon graphite, with no barrier": [0.007, 0.0064, 0.4, 1.1, 0.86, 0.62, 0.47], "C left in broken ligands by its first dose": [9.1, 12, 11, 9.7, 7.9, 6.9, 6.8], "at_400_°C_where_the_cycles_give_no_growth": {"left_on_each_nm2": {"C*": 6.9, "N*": 0.85}, "most_limiting_step": "C* + N* → CN*, in the dose and purge of NH3. Its barrier on the bare face is 2.14 eV. Made ten times faster both ways, it raises the growth a few cycles later from 0.00075 to 0.0066, the most of 44 tried that pile up no residue. Over the last 20 of 200 more cycles the mean growth is 0.0066 with that haste, and 0.00075 without."}}, "rev-vdW-DF2, if every adsorbate crowds every other": {"50 to 650 °C": "no growth of Rh, with solid C favoured"}}, "one_simulated_cycle": {"about": "Cycle 11 of rev-vdW-DF2's simulation at 425 °C, on each nm². Only the largest amounts are given.", "doses": [{"dose": "Rh(CH2CHCHCH2)Cp", "gases_given_off_less_taken_up": {"H2(g)": 0.55, "N2(g)": 0.49, "Rh(CH2CHCHCH2)Cp(g)": -0.16, "CH2CHCHCH2(g)": 0.086, "C2H2(g)": 0.0079}, "left_after_its_purge": {"C*": 12, "N*": 1.5, "CCHCHCHC*": 0.051}}, {"dose": "NH3", "gases_given_off_less_taken_up": {"H2(g)": 1400, "NH3(g)": -970, "N2(g)": 480, "HCN(g)": 1.0, "C2H2(g)": 0.035}, "left_after_its_purge": {"C*": 11, "N*": 2.5}}]}, "simulated_window_up_to_400_°C": {"rev-vdW-DF2": "none", "r²SCAN+rVV10": "none", "optB88-vdW": "none", "RPBE": "none", "agreement": "No functional has one.", "rev-vdW-DF2, if every adsorbate crowds every other": "none"}}